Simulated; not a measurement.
{"formula": "Y5Rh2Sb", "space_group": "I4/mcm", "property": "orbital make-up of the electronic states", "method": {"name": "r²SCAN, with Löwdin's projections of the states", "program": "our DFT code", "known_error": "In our tests on 61 crystals, our DFT code and VASP agreed within 0.05 eV on a centre and 1 point on a share nine times in ten, but another choice of orbitals often changes a share by 10 to 60% of itself, and typically moves a centre by 0.1 eV, or by 0.3 for an early metal's d and 0.7 for a metal's p."}, "notes": ["Our DFT code projects the states on free atoms' orbitals, made orthogonal by Löwdin's method, and our own script averages over energy, so counts and shares are approximate.", "A shell's centre is the mean energy of the middle 80% of its filled states, over all its element's atoms, and its marks are the means around their 10% and 90% points. Its count includes its share of the bonds, so a formally empty shell has one too.", "Energies are from the Fermi level, and states are counted down to −12 eV, or −17 for Y 4d, Sb 5s and Sb 5p. A shell may have gaps between its marks, so its centre is a mean and needn't be a level. Weight in a distant band can pull a mark far out, and the centre too.", "Densities of states are of both spins, and are converged to about 5%, except beside narrow peaks and in dips. Those at the Fermi level are averaged over about 0.1 eV, so beside a steep edge they take in its tail.", "The rest of the states lies in shells that aren't named, such as most elements' outer s, or in no orbital, as between the atoms. Most metals' empty p shells aren't projected on, so their neighbours' counts and shares take in part of that weight.", "The d shell of Y is wide enough to take in part of the neighbours' states, so its weight in the filled states and at the Fermi level can be too high.", "These states are calculated without spin–orbit coupling, which would split Sb 5p."], "values": {"filled_shells": {"Y 4d": {"electrons_per_atom": 2.0, "centre_eV": -1.98, "lower_mark_eV": -3.9, "upper_mark_eV": -0.2}, "Rh 4d": {"electrons_per_atom": 8.4, "centre_eV": -2.51, "lower_mark_eV": -3.3, "upper_mark_eV": -1.7}, "Sb 5s": {"electrons_per_atom": 1.5, "centre_eV": -9.89, "lower_mark_eV": -10.0, "upper_mark_eV": -8.4}, "Sb 5p": {"electrons_per_atom": 3.9, "centre_eV": -3.15, "lower_mark_eV": -4.3, "upper_mark_eV": -1.5}}, "states_at_the_fermi_level_per_eV_per_atom": 0.87, "mean_states_per_eV_per_atom_in_ranges_from_the_fermi_level": {"−1.5 to 0 eV": 0.53, "−0.3 to 0 eV": 0.8, "0 to 0.3 eV": 0.83, "0 to 1.5 eV": 1.0}, "shares_at_the_fermi_level_percent": {"Y 4d": 68, "Rh 4d": 12, "Sb 5p": 2, "the rest": 18}, "states_at_the_fermi_level_per_eV_per_atom_of_its_element": {"Y 4d": 0.95, "Rh 4d": 0.41, "Sb 5s": 0.011, "Sb 5p": 0.16}}, "structure": {"cell": {"a": 7.748, "c": 13.439}, "sites": [["Y", "4c", 0, 0, 0], ["Y", "16l", 0.1567, 0.6567, 0.1366], ["Rh", "8h", 0.3602, 0.8602, 0], ["Sb", "4a", 0, 0, 0.25]], "relaxed_in": "r²SCAN", "starting_structure": "a calculated one from the Alexandria database"}, "ground_state": {"method": "r²SCAN", "program": "our DFT code", "energy_above_hull_meV_per_atom": 29, "magnetic_order": "none"}, "notes_on_the_results": {"notes": ["Within 1.5 eV of the Fermi level the density of states, per eV and atom and averaged over about 0.1 eV, is highest (1.53) at +0.90 eV. Within 1.5 eV of the Fermi level it is lowest (0.10) at −1.25 eV."]}, "run_times": {"this_property": ["Our DFT code, r²SCAN single point with density of states (16 atoms, 6×6×6 k-mesh, 10×10×10 k-mesh for the density of states): 38 s on 16 vCPUs (AMD EPYC)."]}}